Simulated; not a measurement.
{"formula": "Cs2PmTbO4", "space_group": "P2/m", "property": "refractive index and optical absorption", "method": {"name": "r²SCAN by independent particles, moved to HSE06's gap, without excitons, local fields, phonons or spin–orbit coupling", "program": "our DFT code", "known_error": "We have no test with 4f electrons held in the core, and in our tests on 54 other crystals with direct gaps over 1.2 eV, it missed the refractive index measured below the gap by 3% on average."}, "notes": ["The 4f electrons of Pm and Tb are held in the core, so every transition from or to them is missing, and the real crystal can absorb light below these onsets.", "The onsets share the error of HSE06's gap. In our tests on six semiconductors with 4f electrons in the core, HSE06's gap was narrower than the measured one, mostly an edge of absorption, by 0.35 eV on average and by up to 0.6.", "Coordinates of k are in the reciprocal axes of the conventional cell.", "The remaining notes are on the crystal's structure and ground state.", "Pm and Tb are calculated as trivalent, with their 4f electrons held in the core, so those moments and levels are left out. Their PAW files are pslibrary's, regenerated with an added f projector that was set by agreement with VASP.", "Tb's filled 4f level can really lie above the anions' bands, and narrow the gap greatly.", "The gap in r²SCAN is usually too narrow, unless a real 4f level lies inside it."], "structure": {"cell": {"a": 6.239, "b": 3.601, "c": 7.187, "beta": 106.82}, "sites": [["Cs", "1a", 0, 0, 0], ["Cs", "1e", 0.5, 0.5, 0], ["Pm", "1f", 0, 0.5, 0.5], ["Tb", "1g", 0.5, 0, 0.5], ["O", "2m", 0.2293, 0, 0.6676], ["O", "2n", 0.284, 0.5, 0.3335]], "relaxed_in": "r²SCAN", "starting_structure": "a calculated one from the Alexandria database"}, "values": {"refractive_index_at_long_wavelengths": 1.92, "electronic_permittivity": 3.68, "refractive_index_at_589_nm": 1.95, "refractive_index_at_589_nm_by_polarisation": {"perpendicular to the ab plane": 1.91, "along b": 1.97, "along a": 1.98}, "birefringence_at_long_wavelengths": 0.061, "birefringence_at_589_nm": 0.063, "abbe_number": 35, "onset_of_direct_absorption_at_1_per_μm_eV": 4.09, "onset_above_band_gap_eV": 0.22, "onset_of_direct_absorption_at_10_per_μm_eV": 5.87, "direct_absorption_at_589_nm_per_μm": 0, "efficiency_of_an_ideal_solar_cell_0.5_μm_thick_by_direct_absorption_percent": 0.0}, "ground_state": {"method": "r²SCAN", "program": "our DFT code", "energy_above_hull_meV_per_atom": 8, "magnetic_order_without_4f_moments": "none"}, "notes_on_the_results": {"notes": ["Every transition is moved up by 0.93 eV, which makes the least direct gap 3.92 eV, as in HSE06. The band gap in HSE06 is 3.87 eV, and without phonons nothing is absorbed between the two.", "The transition across r²SCAN's least direct gap, at the zone-boundary point k = (0.5, 0.5, −0.5), is weak: its Kane energy 2|p|²/m is 0.24 eV, as a mean over polarisations. No transition at that point up to 3.0 eV higher has a mean Kane energy of 1 eV.", "Some polarisation reaches 1 per μm at 4.00 eV, and at 4.18 eV all of them do, a spread of 0.18 eV. The first polarisation lies nearly perpendicular to the ab plane and the last along b, 90° apart.", "Up to 11 eV, the mean ε₂, smoothed by 0.1 eV, has a peak of 5.7 at 8.7 eV."]}, "run_times": {"this_property": ["Our DFT code, HSE06 single point with band energies (8 atoms, 72 k-points, bands at 5 k-points): 55 s on 16 vCPUs (AMD EPYC).", "Our DFT code, r²SCAN single point with independent-particle optics (8 atoms, 120 k-points, 60-point k-mesh for the optics, 73 bands, k·p interpolation between the k-points): 41 s on 4 vCPUs (Intel Xeon).", "Our DFT code, r²SCAN single point with independent-particle optics (8 atoms, 120 k-points, 1 k-point for the optics, 25 empty bands): 13 s on 4 vCPUs (Intel Xeon).", "Together these used 18 vCPU-minutes."]}}